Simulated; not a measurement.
{"formula": "Ba3SrAs2N", "space_group": "Immm", "property": "Bader charges", "method": {"name": "r²SCAN+rVV10, with Bader's analysis of the density", "program": "our DFT code", "known_error": "In our tests on over 100 crystals, our DFT code's and VASP's mean charges of an element differed by 0.01 e in the median, and by about 0.3 e at most, in perchlorates, where our DFT code's match a calculation with all the electrons."}, "notes": ["Sites are numbered by element in the order of the structure's list, and are given only where an element's atoms differ by 0.05 e or more.", "A Bader charge is not an oxidation state: in a salt it's usually smaller, and in an alloy it also counts how the atoms share the space.", "Our own script averages the atoms' charges, and gives any maximum of the density on a bond between two like atoms of a non-metal or metalloid to those atoms.", "Electrons between the atoms, as in an electride, count as an atom's unless the density has a maximum there."], "caution": "The crystal's structure or ground state is in some doubt; see the notes after the results.", "values": {"mean_charges_e": {"Ba": 1.3, "Sr": 1.4, "As": -1.85, "N": -1.59}, "charges_of_unlike_sites_e": {"Ba1": 1.23, "Ba2": 1.33}, "mean_basin_volumes_Å3": {"Ba": 29.0, "Sr": 19.0, "As": 47.3, "N": 17.4}}, "structure": {"cell": {"a": 4.939, "b": 5.127, "c": 17.211}, "sites": [["Ba", "2a", 0, 0, 0], ["Ba", "4j", 0.5, 0, 0.172], ["Sr", "2c", 0.5, 0.5, 0], ["As", "4j", 0.5, 0, 0.366], ["N", "2b", 0, 0.5, 0.5]], "relaxed_in": "r²SCAN+rVV10", "starting_structure": "a calculated one from the Alexandria database"}, "ground_state": {"method": "r²SCAN+rVV10", "program": "our DFT code", "energy_above_hull_meV_per_atom": 70, "magnetic_order": "antiferromagnetic", "kind_of_order_is_decided_in_this_method": false}, "notes_on_the_results": {"notes": ["The remaining notes are on the crystal's structure and ground state.", "The magnetic order is undecided, since the lowest states are too close to rank with confidence. Only some starts reach its moments, and DFT often gives such a metal moments that the real one lacks, so this one's may not be real."]}, "run_times": {"this_property": ["Our DFT code, r²SCAN+rVV10 single point with Bader charges (28 atoms, 128 k-points, spin-polarised): 2.2 min on 16 vCPUs (AMD EPYC)."]}}